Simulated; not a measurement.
{"material": "amorphous Ga₀.₉Sn₀.₁O₁.₅₅ on GaN", "family": "amorphous insulators on GaN and silicon carbide", "design": {"channel": "GaN", "host": "Ga", "guest": "Sn", "share": 0.1, "nitrogen": 0}, "what": "one cell of amorphous Ga₀.₉Sn₀.₁O₁.₅₅", "formula": "Ga44Sn5O76", "method": "Quenched from the melt with the learned potential PET-MAD, which also gave the vibrations, and relaxed with its cell in r²SCAN (our DFT code). The gap with vibrations is from one snapshot, so its difference from the gap at rest is noisy. A gap is at Γ. It passes over one filled level for every 20 anions, and up to as many empty ones that are spread over fewer than ten atoms. The optical permittivity is from r²SCAN in VASP.", "check_against_measurements": {"summary": "Barriers for holes were compared with 18 photoemission values from three groups, mostly of simple oxides on GaN. A change of insulator within one group's values was 0.63 eV off, against 1.03 eV for predicting no change, but among the metal oxides alone it was hardly better than predicting no change. Barriers for electrons failed the same check (1.6 eV off, no better than no change), and oxynitrides, the interface's own dipole and the other properties are unchecked.", "properties": {"barrier for holes": {"bar": "missed, with an error in a change of 0.63 eV, where 0.5 was allowed and predicting no change gives 1.03", "least_change_taken_as_resolved": "0.65 eV"}}, "failed": {"barrier for electrons": "an error in a change of 1.63 eV, against a bar of 0.50 and 1.60 for predicting no change"}}, "known_limit": "Against 12 measured cases on GaN and SiC, ten of this method's conduction edges were within about 0.8 eV, as often high as low. MgO's was about 3 eV too low, and that of an oxide of Al and Ti 1.5 eV too high. So a change in the barrier for electrons between insulators was no better than predicting none.", "caveats": ["By our own rule, a cell is partly crystallised if its cations' strongest Bragg peak is over half a perfect crystal's. Glassy ones have 0.15 to 0.4 of it, and some lie between.", "The hybrid's gaps of these glasses can miss those of real films by about 2 eV either way. Silica's is 9.9 eV against a measured 8.9 (Afanas'ev and Stesmans, 2000), and MgO's barriers on GaN are 2.3 eV for holes and 0.1 for electrons, against a measured 1.2 and 2.8 (Supardan and colleagues, 2019)."], "quench_ps": 14.7, "partly_crystallised": false, "density_g_cm3": 5.237, "optical_permittivity_zz": 3.595, "gap_ev": {"r2scan": 2.297, "hse06": 3.399, "dielectric_dependent_pbe0": 4.413, "dielectric_dependent_pbe0_with_vibrations": 4.207}, "cations": {"Ga": {"anions_around": 4.523, "median_bond_angstrom": 1.884}, "Sn": {"anions_around": 5.8, "median_bond_angstrom": 2.061}}, "largest_force_left_ev_angstrom": 0.059, "structure_from_learned_potential": {"lattice_angstrom": [[11.612, 0.0, 0.0], [0.0, 11.612, 0.0], [0.0, 0.0, 11.612]], "sites_fractional": [["O", 0.9348, 0.7192, 0.2068], ["O", 0.2659, 0.5187, 0.4616], ["O", 0.151, 0.8358, 0.2051], ["O", 0.7296, 0.2732, 0.1316], ["Ga", 0.7646, 0.7036, 0.6599], ["O", 0.0696, 0.6921, 0.8627], ["Ga", 0.1431, 0.4155, 0.1663], ["O", 0.8879, 0.3881, 0.4587], ["Ga", 0.0235, 0.6128, 0.7253], ["O", 0.6289, 0.342, 0.346], ["O", 0.1198, 0.047, 0.0447], ["O", 0.3394, 0.7209, 0.5156], ["Ga", 0.5545, 0.8763, 0.7546], ["O", 0.7414, 0.3697, 0.8022], ["Ga", 0.4206, 0.0115, 0.253], ["O", 0.2447, 0.9445, 0.5991], ["Ga", 0.6439, 0.0726, 0.4248], ["Ga", 0.5275, 0.5507, 0.9951], ["Ga", 0.8804, 0.2293, 0.1219], ["Ga", 0.7187, 0.3296, 0.9658], ["Ga", 0.5688, 0.1442, 0.7028], ["Sn", 0.3713, 0.5276, 0.3064], ["Ga", 0.0797, 0.977, 0.1793], ["Ga", 0.3779, 0.9041, 0.9637], ["O", 0.8878, 0.0892, 0.0456], ["Ga", 0.5105, 0.3789, 0.4565], ["Ga", 0.2175, 0.7327, 0.874], ["O", 0.5109, 0.8399, 0.9066], ["Ga", 0.041, 0.3712, 0.659], ["O", 0.3499, 0.2882, 0.9933], ["O", 0.5155, 0.2863, 0.7514], ["Ga", 0.9994, 0.0229, 0.9328], ["O", 0.2641, 0.1347, 0.4416], ["O", 0.5537, 0.5414, 0.8367], ["O", 0.3699, 0.5566, 0.9615], ["O", 0.8354, 0.7442, 0.5161], ["Ga", 0.4101, 0.8025, 0.401], ["Ga", 0.2079, 0.1927, 0.298], ["O", 0.7198, 0.9311, 0.8745], ["O", 0.3947, 0.3023, 0.5513], ["O", 0.0908, 0.725, 0.6141], ["O", 0.6988, 0.1809, 0.9077], ["Ga", 0.9884, 0.4436, 0.9435], ["Ga", 0.7445, 0.0501, 0.9801], ["O", 0.9283, 0.9567, 0.2398], ["O", 0.9891, 0.4415, 0.2117], ["O", 0.7722, 0.1687, 0.4343], ["O", 0.7131, 0.7685, 0.2629], ["O", 0.6136, 0.424, 0.0354], ["O", 0.5043, 0.5416, 0.4264], ["O", 0.4673, 0.7661, 0.6833], ["Ga", 0.6079, 0.4313, 0.7177], ["Ga", 0.6462, 0.3984, 0.1968], ["O", 0.8786, 0.685, 0.767], ["O", 0.6922, 0.8478, 0.6741], ["O", 0.2769, 0.6557, 0.7489], ["O", 0.0292, 0.0843, 0.5149], ["O", 0.2809, 0.778, 0.0079], ["O", 0.1334, 0.4318, 0.0053], ["Sn", 0.8334, 0.8478, 0.1425], ["O", 0.7821, 0.7388, 0.0134], ["Ga", 0.8984, 0.5672, 0.1658], ["Ga", 0.9216, 0.7221, 0.9276], ["Sn", 0.261, 0.1589, 0.0463], ["O", 0.5346, 0.1086, 0.5382], ["Ga", 0.7868, 0.9688, 0.7325], ["O", 0.5726, 0.69, 0.0653], ["O", 0.3249, 0.0498, 0.9277], ["Ga", 0.0531, 0.7614, 0.3081], ["O", 0.6363, 0.3608, 0.5661], ["O", 0.1551, 0.2554, 0.1541], ["O", 0.5638, 0.777, 0.4533], ["O", 0.4944, 0.017, 0.7512], ["O", 0.9577, 0.8742, 0.9951], ["O", 0.7247, 0.1143, 0.6812], ["O", 0.3272, 0.1284, 0.2037], ["Sn", 0.5082, 0.6418, 0.5666], ["O", 0.7676, 0.9597, 0.4243], ["Ga", 0.7194, 0.8088, 0.4182], ["Ga", 0.9817, 0.3499, 0.3455], ["Ga", 0.2988, 0.7881, 0.1642], ["Ga", 0.2841, 0.4232, 0.9582], ["O", 0.9357, 0.2101, 0.2719], ["O", 0.3326, 0.9318, 0.3646], ["O", 0.5225, 0.5223, 0.2052], ["Ga", 0.3793, 0.1371, 0.5434], ["Ga", 0.3558, 0.3063, 0.7117], ["O", 0.3992, 0.9112, 0.1289], ["Ga", 0.2604, 0.0253, 0.7685], ["O", 0.9267, 0.9351, 0.6573], ["O", 0.8915, 0.0764, 0.8187], ["Ga", 0.9749, 0.8211, 0.5586], ["O", 0.3213, 0.1493, 0.693], ["O", 0.7514, 0.5303, 0.2107], ["O", 0.6937, 0.9422, 0.0921], ["Ga", 0.0004, 0.0872, 0.6782], ["Ga", 0.6332, 0.6416, 0.2043], ["O", 0.4556, 0.4999, 0.6497], ["Ga", 0.2542, 0.361, 0.4783], ["O", 0.9448, 0.2442, 0.6858], ["O", 0.0117, 0.4614, 0.792], ["Ga", 0.1758, 0.9932, 0.457], ["O", 0.1047, 0.0552, 0.799], ["O", 0.3776, 0.3581, 0.3499], ["Sn", 0.9126, 0.0685, 0.3838], ["O", 0.1122, 0.0597, 0.31], ["Ga", 0.7468, 0.3264, 0.4575], ["O", 0.2955, 0.4197, 0.7986], ["O", 0.1386, 0.3264, 0.3643], ["O", 0.0372, 0.5178, 0.5923], ["Ga", 0.8066, 0.2219, 0.774], ["O", 0.0492, 0.8732, 0.427], ["O", 0.2564, 0.5176, 0.183], ["Ga", 0.14, 0.6039, 0.5048], ["Ga", 0.3047, 0.7977, 0.6543], ["O", 0.0837, 0.6253, 0.3634], ["O", 0.181, 0.3198, 0.6143], ["O", 0.9302, 0.5758, 0.0098], ["Ga", 0.6428, 0.8188, 0.9895], ["O", 0.5634, 0.0292, 0.302], ["O", 0.8922, 0.3268, 0.99], ["O", 0.2826, 0.8698, 0.8055], ["O", 0.377, 0.7065, 0.2746], ["O", 0.664, 0.5917, 0.6288], ["Ga", 0.3944, 0.5521, 0.7897]]}, "structure_after_r2scan": {"lattice_angstrom": [[11.145, -0.084, 0.082], [-0.084, 11.534, 0.033], [0.082, 0.033, 12.032]], "sites_fractional": [["O", 0.9345, 0.7212, 0.2056], ["O", 0.2578, 0.5065, 0.4478], ["O", 0.1531, 0.8391, 0.2066], ["O", 0.7092, 0.2675, 0.1291], ["Ga", 0.7633, 0.7063, 0.6617], ["O", 0.0721, 0.7019, 0.8644], ["Ga", 0.1464, 0.4219, 0.1512], ["O", 0.8945, 0.4008, 0.451], ["Ga", 0.0345, 0.6262, 0.7303], ["O", 0.6327, 0.3378, 0.347], ["O", 0.1232, 0.0566, 0.0508], ["O", 0.3153, 0.7113, 0.5135], ["Ga", 0.5368, 0.8689, 0.7505], ["O", 0.7389, 0.3682, 0.8031], ["Ga", 0.4328, 0.0021, 0.2556], ["O", 0.2695, 0.9505, 0.5705], ["Ga", 0.6497, 0.0684, 0.4369], ["Ga", 0.5274, 0.5539, 0.9796], ["Ga", 0.8678, 0.2296, 0.1237], ["Ga", 0.7074, 0.3284, 0.9642], ["Ga", 0.5599, 0.1419, 0.7004], ["Sn", 0.3647, 0.5194, 0.305], ["Ga", 0.0836, 0.9839, 0.1822], ["Ga", 0.3922, 0.9027, 0.986], ["O", 0.8853, 0.0933, 0.0451], ["Ga", 0.5123, 0.3706, 0.4545], ["Ga", 0.2281, 0.7385, 0.8759], ["O", 0.5053, 0.8285, 0.9005], ["Ga", 0.041, 0.3831, 0.6686], ["O", 0.3654, 0.2872, 0.9931], ["O", 0.5102, 0.2865, 0.7415], ["Ga", 0.0044, 0.0287, 0.9349], ["O", 0.2809, 0.1318, 0.4317], ["O", 0.5525, 0.5423, 0.8269], ["O", 0.3623, 0.5565, 0.9523], ["O", 0.8335, 0.7482, 0.5207], ["Ga", 0.3987, 0.7944, 0.4032], ["Ga", 0.2521, 0.2178, 0.3001], ["O", 0.723, 0.928, 0.88], ["O", 0.3917, 0.2976, 0.5383], ["O", 0.1015, 0.7472, 0.6172], ["O", 0.6878, 0.1791, 0.9095], ["Ga", 0.9829, 0.4456, 0.9411], ["Ga", 0.7404, 0.0503, 0.9796], ["O", 0.925, 0.9596, 0.2359], ["O", 0.9929, 0.4441, 0.2086], ["O", 0.782, 0.168, 0.4472], ["O", 0.7056, 0.7685, 0.2625], ["O", 0.6104, 0.4317, 0.0324], ["O", 0.4979, 0.5323, 0.4278], ["O", 0.4525, 0.7646, 0.6689], ["Ga", 0.6096, 0.4288, 0.7116], ["Ga", 0.6402, 0.3958, 0.1974], ["O", 0.8776, 0.6907, 0.7685], ["O", 0.6864, 0.8485, 0.6835], ["O", 0.2655, 0.6523, 0.7514], ["O", 0.0382, 0.083, 0.5197], ["O", 0.2787, 0.7832, 0.0115], ["O", 0.1322, 0.4148, 0.9984], ["Sn", 0.831, 0.8505, 0.1411], ["O", 0.782, 0.7351, 0.0174], ["Ga", 0.9016, 0.5694, 0.1615], ["Ga", 0.9233, 0.7271, 0.9291], ["Sn", 0.2718, 0.1617, 0.0557], ["O", 0.5331, 0.0935, 0.5469], ["Ga", 0.7877, 0.9686, 0.7409], ["O", 0.5632, 0.6871, 0.0629], ["O", 0.3402, 0.0454, 0.9441], ["Ga", 0.0491, 0.7664, 0.3092], ["O", 0.6398, 0.3606, 0.5639], ["O", 0.1796, 0.2664, 0.1646], ["O", 0.5576, 0.7714, 0.4547], ["O", 0.4779, 0.0136, 0.7566], ["O", 0.9591, 0.8792, 0.9962], ["O", 0.7214, 0.1114, 0.6907], ["O", 0.3436, 0.1202, 0.2004], ["Sn", 0.5023, 0.6347, 0.5626], ["O", 0.7762, 0.9561, 0.4271], ["Ga", 0.7195, 0.806, 0.4141], ["Ga", 0.9841, 0.3523, 0.3381], ["Ga", 0.2996, 0.775, 0.1655], ["Ga", 0.2875, 0.4126, 0.9467], ["O", 0.9233, 0.2157, 0.268], ["O", 0.3287, 0.9234, 0.355], ["O", 0.5194, 0.5143, 0.2117], ["Ga", 0.3669, 0.0939, 0.5527], ["Ga", 0.3479, 0.3097, 0.6917], ["O", 0.4158, 0.8972, 0.1379], ["Ga", 0.2862, 0.033, 0.7939], ["O", 0.9317, 0.9406, 0.6638], ["O", 0.894, 0.0804, 0.8238], ["Ga", 0.9747, 0.8337, 0.5579], ["O", 0.3146, 0.1482, 0.6908], ["O", 0.7495, 0.5297, 0.2046], ["O", 0.684, 0.9381, 0.087], ["Ga", 0.0136, 0.0922, 0.6825], ["Ga", 0.627, 0.6403, 0.1981], ["O", 0.4438, 0.4957, 0.6474], ["Ga", 0.2437, 0.3521, 0.4825], ["O", 0.9486, 0.2476, 0.6897], ["O", 0.0087, 0.4705, 0.7955], ["Ga", 0.1777, 0.9984, 0.4415], ["O", 0.1168, 0.0637, 0.8089], ["O", 0.3694, 0.3435, 0.3311], ["Sn", 0.9255, 0.0717, 0.3825], ["O", 0.1085, 0.0689, 0.3087], ["Ga", 0.7533, 0.3274, 0.4571], ["O", 0.2915, 0.4104, 0.7963], ["O", 0.133, 0.3078, 0.3771], ["O", 0.0539, 0.5325, 0.604], ["Ga", 0.8054, 0.2209, 0.7779], ["O", 0.0435, 0.8807, 0.4231], ["O", 0.2494, 0.5363, 0.1823], ["Ga", 0.1543, 0.6164, 0.5049], ["Ga", 0.2798, 0.8005, 0.6474], ["O", 0.0754, 0.6366, 0.3782], ["O", 0.1816, 0.323, 0.6217], ["O", 0.9405, 0.5798, 0.0121], ["Ga", 0.6432, 0.8152, 0.9833], ["O", 0.5749, 0.0276, 0.3129], ["O", 0.8818, 0.3312, 0.995], ["O", 0.2716, 0.8722, 0.7914], ["O", 0.3786, 0.7003, 0.2787], ["O", 0.6619, 0.59, 0.6274], ["Ga", 0.3864, 0.5495, 0.7842]]}, "run_times": ["r²SCAN and HSE06 on the channel's crystal in our DFT code (4 atoms): 11 s on 16 vCPUs (Intel Xeon).", "melt, quench and vibrations of the glass with PET-MAD, 6 runs (125 atoms): 1,411 to 2,891 s each on 4 vCPUs (AMD EPYC, Intel Xeon).", "r²SCAN relaxation of the glass in our DFT code, 6 runs (125 atoms): 175 to 700 s each on 16 vCPUs (Intel Xeon).", "levels of the glass in our DFT code, once with HSE06 and twice with dielectric-dependent PBE0, 6 runs (125 atoms): 685 to 1,066 s each on 16 vCPUs (Intel Xeon).", "melt and quench of the insulator on the channel with PET-MAD, 10 runs (307 atoms): 1,466 to 2,590 s each on 16 vCPUs (AMD EPYC).", "r²SCAN relaxation of the stack in our DFT code, 10 runs (397 atoms): 302 to 937 s each on 16 vCPUs (AMD EPYC, Intel Xeon)."]}